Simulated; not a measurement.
{"formula": "InGa3P4", "space_group": "P-43m", "property": "electronic permittivity and Born charges", "method": {"name": "HSE06 perturbation theory, with the ions held, on the structure from r²SCAN", "program": "dft", "known_error": "In our tests of HSE06 on 19 crystals without moments, the electronic permittivity was typically 2% from the measured one, and at worst 35% too low."}, "notes": ["The indices and the reflectance, at normal incidence, hold well below the gap and above the vibrations, and the polarisability is by Clausius and Mossotti's relation.", "Tensors have x along a and y in the plane of a and b, and a Born tensor is that of the atom at its site's listed position, with a row for each direction of the field.", "The structure's stability wasn't tested in HSE06.", "The remaining notes are on the crystal's structure and ground state.", "The gap in r²SCAN is typically 20 to 30% too narrow, by our tests."], "values": {"electronic_permittivity": 9.04, "refractive_index": 3.01, "principal_refractive_indices": [3.006, 3.006, 3.006], "birefringence": 0.0, "reflectance_below_the_gap": 0.251, "electronic_polarisability_Å3_per_formula_unit": 30.0, "electronic_permittivity_tensor": [[9.04, 0, 0], [0, 9.04, 0], [0, 0, 9.04]], "born_charges_e": [{"site": "In", "mean": 2.38}, {"site": "Ga", "mean": 2.3, "tensor": [[2.52, 0, 0], [0, 2.19, 0], [0, 0, 2.19]]}, {"site": "P", "mean": -2.32, "tensor": [[-2.32, 0.07, 0.07], [0.07, -2.32, 0.07], [0.07, 0.07, -2.32]]}]}, "structure": {"cell": {"a": 5.566}, "sites": [["In", "1a", 0, 0, 0], ["Ga", "3c", 0, 0.5, 0.5], ["P", "4e", 0.2602, 0.2602, 0.2602]], "relaxed_in": "r²SCAN", "starting_structure": "an ordered model of a disordered alloy, made by putting other elements into a structure from the Materials Project or the Crystallography Open Database and relaxing it with the learned potential PET-OMat"}, "ground_state": {"method": "r²SCAN", "program": "dft", "energy_above_hull_meV_per_atom": 25, "magnetic_order": "none"}, "run_times": {"this_property": ["HSE06 single point (8 atoms, 32 k-points): 10 s on 16 vCPUs (AMD EPYC).", "HSE06 DFPT permittivity and Born charges with their ground state (8 atoms, 32 k-points, 144-point k-mesh for the field's response in a reduced basis, 3×3×3 k-mesh for the exact exchange in that response): 5.7 min on 16 vCPUs (AMD EPYC).", "Together these used 93 vCPU-minutes."]}}